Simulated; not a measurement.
{"formula": "CsLiCrO4", "space_group": "P2_1/c", "property": "large polarons", "method": {"name": "r²SCAN, by Fröhlich's model and Feynman's solution of it, from the band masses, the Born charges and the vibrations at Γ", "program": "dft", "known_error": "In our tests on six simple semiconductors and halides, the electrons' coupling lay within 20% of the value that follows from measurements in five (listed by Devreese, arXiv:cond-mat/0004497) and was half of it in CuCl (whose measured phonon we took from memory), and holes, edges of d or f bands and compounds of Pb, Bi or Po weren't tested."}, "notes": ["Masses are in electron masses, at the polar phonons' energy from each band edge, and α is the Fröhlich coupling. The model leaves out short-range forces, which can trap a carrier whatever its α.", "Here k is in the reciprocal vectors of the cell that is given.", "The remaining notes are on the crystal's structure and ground state.", "In a chromate or an alkali metal's vanadate, the gap in r²SCAN can be too wide, as four were by 15 to 23% in our tests."], "structure": {"cell": {"a": 5.593, "b": 9.068, "c": 11.186, "beta": 120.21}, "sites": [["Cs", "4e", 0.0466, -0.0015, 0.274], ["Li", "4e", 0.3518, 0.1865, 0.0909], ["Cr", "4e", 0.3153, 0.7062, 0.5722], ["O", "4e", 0.0058, 0.7438, 0.949], ["O", "4e", 0.3334, 0.5264, 0.5793], ["O", "4e", 0.3699, 0.7293, 0.221], ["O", "4e", 0.4531, 0.2286, 0.4632]], "relaxed_in": "r²SCAN", "starting_structure": "a calculated one from the Materials Project"}, "values": {"electron_frohlich_coupling": 15.9, "electron_polaron_binding_meV": null, "electron_polaron_mass_m_e": null, "hole_frohlich_coupling": 17.8, "hole_polaron_binding_meV": null, "hole_polaron_mass_m_e": null, "mean_longitudinal_polar_phonon_meV": 27}, "ground_state": {"method": "r²SCAN", "program": "dft", "energy_above_hull_meV_per_atom": 0, "magnetic_order": "none"}, "notes_on_the_results": {"notes": ["ε∞ is 2.75 and ε₀ is 7.24, and 1/ε∞ − 1/ε₀, as a mean over directions, is 0.225. The longitudinal polar modes that screen most lie between 8 and 122 meV. One mean stands for them only roughly.", "Electrons, at a point near k = (0.15, 0, −0.16): the conductivity mass is 8.7, and α uses ⟨√m⟩² = 7.5. Summed over the polar modes, α is 15.87, and with a mean phonon of 27 meV the length √(ħ/2mω) is 4.3 Å. The polaron is bound by 808 meV, and its mass is 10000. By direction and band, the masses run from about 4.1 to 21 or more, so one mass stands for them only roughly. The polaron's binding and mass count as no value, since so strongly coupled a carrier may well trap itself and hop, which a large polaron's model doesn't describe.", "Holes, at the zone-boundary point k = (0.5, 0, −1): the conductivity mass is 9.5, and α uses ⟨√m⟩² = 9.6. Summed over the polar modes, α is 17.82, and with a mean phonon of 27 meV the length √(ħ/2mω) is 3.8 Å. The polaron is bound by 1000 meV, and its mass is 19000. With the band's anisotropy, the coupling adds to the polaron's mass, to first order, as α = 20.30 would in a round band. By direction and band, the masses run from about 5.7 to 29 or more, so one mass stands for them only roughly. The polaron's binding and mass count as no value, since so strongly coupled a carrier may well trap itself and hop, which a large polaron's model doesn't describe.", "Each band within 0.12 eV of an edge is calculated out to 0.4 Å⁻¹ from it, and interpolated smoothly between the calculated directions. The conductivity mass is from the carriers' mean squared speed in those bands, by Boltzmann's weights. Their kT is set to two fifths of the phonons' energy, so that a parabolic band's current would be carried at that energy.", "For the coupling and the range of masses, a band is taken as a parabola in each direction, which understates α and the polaron's mass where it flattens further out. Where it doesn't reach the phonons' energy, the parabola is fitted where it comes nearest to that, and is rough. In the coupling, a split-off band counts by its Boltzmann factor at 300 K, or is left out if it's over 0.04 eV away and flat in some direction. A polaron's mass is the conductivity mass times the factor that Feynman's whole solution gives for the ellipsoid that best fits its band."]}, "run_times": {"this_property": ["r²SCAN DFPT Γ-point phonons, permittivity and Born charges with their ground state (28 atoms, 24 k-points, further k-points of its own for the field's response): 2.1 min on 16 vCPUs (Intel Xeon).", "r²SCAN single point with band energies, 2 runs (28 atoms, 24 k-points): 43 s (bands at 196 k-points) and 83 s (bands at 105 k-points) on 16 vCPUs (Intel Xeon).", "Together these used 67 vCPU-minutes."]}}